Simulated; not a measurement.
{"formula": "ZnO", "space_group": "P6_3mc", "property": "the elastic constants, and the bulk, shear and Young's moduli, in a hybrid", "method": {"name": "small strains in a hybrid, starting from the crystal as relaxed in B3LYP", "program": "dft", "run_in": "B3LYP", "as_run": ["The DFT code strained the relaxed crystal in B3LYP. Its stresses are corrected for a coarse k-mesh by runs of r²SCAN."], "in_general": "The crystal is strained slightly along each independent direction, in the hybrid that relaxed it and its own magnetic order. Each cell's atoms are relaxed on a coarse k-mesh, and r²SCAN's change of stress on a fine one corrects for that, except in a magnetic or correlated insulator, or where a strain nearly closes r²SCAN's gap. The moduli are Hill's means at 0 K. The DFT code relaxes the crystal and each strained cell's atoms, and gives the stresses. Our own scripts combine them and fit the constants."}, "notes": ["The DFT code strained the relaxed crystal in B3LYP. Its stresses are corrected for a coarse k-mesh by runs of r²SCAN."], "structure": {"cell": {"a": 3.275, "c": 5.28}, "sites": [["Zn", "2b", "1/3", "2/3", 0], ["O", "2b", "1/3", "2/3", 0.3796]], "relaxed_in": "B3LYP", "starting_structure": "a measured one from the Crystallography Open Database"}, "values": {"bulk_modulus_in_GPa": 137, "shear_modulus_in_GPa": 50, "Young's_modulus_in_GPa": 133}, "notes_on_the_results": {"notes": ["Elastic constants in GPa (atoms relaxed under strains of about 1%, x along a and y in the plane of a and b): C₁₁ = 209, C₁₂ = 111, C₁₃ = 93.3, C₃₃ = 220, C₄₄ = 44.7.", "A polycrystal, by Hill's mean: bulk modulus 137 GPa, shear modulus 49.9 GPa, Young's modulus 133 GPa, Poisson's ratio 0.34.", "Held at the hybrid's lattice and not its own, and with its atoms relaxed, r²SCAN gives a bulk modulus of 127 GPa and a shear modulus of 45.8 GPa."]}, "run_times": {"this_calculation": ["r²SCAN relaxation in a fixed cell for the elastic constants, 5 runs (4 atoms, 486 k-points): from 6 s (3 steps) to 46 s (4 steps) on 4 vCPUs, summing to 98 s.", "B3LYP relaxation in a fixed cell for the elastic constants, 4 runs (4 atoms, 144 k-points): from 5 s (1 step) to 35 s (2 steps) on 16 vCPUs, summing to 75 s.", "r²SCAN single point for the elastic constants, 8 runs (4 atoms): from 1 s (144 k-points) to 4 s (486 k-points) on 4 vCPUs (AMD EPYC), summing to 18 s.", "Together these used 28 vCPU-minutes."]}}